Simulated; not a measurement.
{"material": "5 layers of MoS₂, stacked as AbA BcB CbC BcB AbA", "series": ["5 layers of MoS₂: the stacking changes"], "method": "Plane-wave PAW DFT in VASP, with static nuclei and a dipole correction, for a free-standing stack. It's relaxed in r²SCAN+rVV10 at 380 eV and 12×12 k-points, and again in each of rev-vdW-DF2, optB86b-vdW and LDA, on that method's own lattice. The lattice is the lone layer's. HSE06-D3(BJ) gives single points on the r²SCAN+rVV10 structures, at 350 eV and 6×6 k-points. Levels are generalised Kohn–Sham ones, on the mesh and the lines of symmetry, or for HSE06 on its mesh and at the main method's edges and valleys. Spin–orbit coupling is left out unless it's named, and starts with spin were tried in r²SCAN+rVV10. Each layer's type of structure is assumed, and it may never have been made in that form. The stacking is chosen, and keeps its threefold symmetry. It needn't be the lowest. The FFT grids are set by hand, so that compared runs share them, and VASP warns wherever one is under its accurate size.", "definitions": "A stacking's letters are its planes' sites from the bottom, with capitals for the anions and a space between layers. Two layers are parallel if the sites run the same way from the first plane of each to its second. The binding energy is against the layers alone on the same lattice, per area of one interface, and a spacing is between the facing planes of atoms. The potential's step is the electrostatic potential in the vacuum above less that below, and so is positive where the dipole points up. An electron's vacuum level is that much higher below than above. The polarisation is the dipole per area, which is ε₀ times the step. The moved electrons are those that cross the middle of a gap as the layers are put together.", "known_errors": ["Against measurements, r²SCAN+rVV10's mean absolute error, as a share of their mean, is 16% for the steps of BN's and four dichalcogenides' parallel stacks of 2 to 6 layers (chiefly Wang et al., arXiv:2108.07659, and Cao et al., arXiv:2407.20303; 14 values, mostly too low; 18% in changes between like cases, with 13 of 16 the right way; mark met); 0.3% for hexagonal layers' lattice constants, against their bulk crystals' (11 values, mostly too high; 2.2% in changes between like cases, with 53 of 53 the right way; mark met); 1.6% for the distances between layers' middles, against their bulk crystals' (13 values, mostly too high; 3.4% in changes between like cases, with 67 of 67 the right way; mark met). The marks are our own, and were set beforehand.", "r²SCAN+rVV10's steps are 10% off measured ones in bilayers and 20% in thicker stacks, for BN and dichalcogenides. It puts MoS₂'s above those of WS₂, MoSe₂ and WSe₂, where the one study of all four puts it lowest.", "The LDA has no long-range dispersion. Its binding energies in an early sample of bilayers differ from r²SCAN+rVV10's by 34% (144 cases, mostly below, and 50% at worst).", "Band edges and gaps weren't checked against measurements. These methods' gaps, HSE06's included, are usually under a free layer's quasiparticle gap."], "layers": [{"layer": "MoS₂", "structure": "trigonal prismatic (H)", "r²SCAN+rVV10": {"own_lattice_constant_A": 3.171, "strain_percent": 0.0, "size_of_its_own_step_V": 0.0}}], "each_layer_against_the_one_below": ["parallel", "antiparallel", "antiparallel", "parallel"], "lattice_constant_A": {"r²SCAN+rVV10": 3.171, "rev-vdW-DF2": 3.163, "optB86b-vdW": 3.161, "LDA": 3.12}, "binding_energy_meV_per_A2": {"r²SCAN+rVV10": 22.24, "LDA": 12.73}, "spacings_from_the_bottom_A": {"r²SCAN+rVV10": [3.097, 3.11, 3.11, 3.097], "rev-vdW-DF2": [3.017, 3.041, 3.041, 3.017], "optB86b-vdW": [3.038, 3.058, 3.058, 3.038], "LDA": [2.894, 2.928, 2.928, 2.894]}, "potential's_step_mV": {"r²SCAN+rVV10": 0.0, "rev-vdW-DF2": 0.0, "optB86b-vdW": 0.0, "LDA": 0.0, "HSE06-D3(BJ)": 0.0}, "methods_agree_on_its_sign": "too small to tell", "polarisation_pC_per_m": {"r²SCAN+rVV10": 0.0, "rev-vdW-DF2": 0.0, "optB86b-vdW": 0.0, "LDA": 0.0, "HSE06-D3(BJ)": 0.0}, "rise_of_the_mean_potential_at_the_atoms_from_each_layer_to_the_next_mV": {"r²SCAN+rVV10": [-47.4, -0.9, 0.9, 47.4], "rev-vdW-DF2": [-53.1, -1.5, 1.5, 53.1], "rev-vdW-DF2 with spin–orbit coupling": [-53.0, -1.5, 1.5, 53.0], "optB86b-vdW": [-50.2, -1.4, 1.4, 50.2], "LDA": [-68.5, -2.5, 2.5, 68.5], "HSE06": [-43.8, -0.9, 0.9, 43.8]}, "electrons_moved_up_across_each_gap_1e12_per_cm2": {"r²SCAN+rVV10": [1.7, -0.02, 0.02, -1.7]}, "gap_eV": {"r²SCAN+rVV10": 1.096, "rev-vdW-DF2": 0.944, "rev-vdW-DF2 with spin–orbit coupling": 0.932, "optB86b-vdW": 0.977, "LDA": 0.814, "HSE06": 1.508}, "valence_and_conduction_edges_against_the_vacuum_above_eV": {"r²SCAN+rVV10": [-5.479, -4.383], "rev-vdW-DF2": [-5.487, -4.543], "rev-vdW-DF2 with spin–orbit coupling": [-5.484, -4.552], "optB86b-vdW": [-5.463, -4.486], "LDA": [-5.366, -4.552], "HSE06": [-5.722, -4.214]}, "their_places": {"r²SCAN+rVV10": ["Γ, with 5%, 26%, 38%, 26% and 5% on the layers from the bottom", "K, with 50%, 0%, 0%, 0% and 50% on the layers from the bottom"], "rev-vdW-DF2 with spin–orbit coupling": ["Γ, with 5%, 26%, 37%, 26% and 5% on the layers from the bottom", "0.53 of the way from Γ to K, with 12%, 24%, 28%, 24% and 12% on the layers from the bottom"], "HSE06": ["Γ, with 5%, 26%, 37%, 26% and 5% on the layers from the bottom", "K, with 50%, 0%, 0%, 0% and 50% on the layers from the bottom"]}, "r²SCAN+rVV10_structure": {"cell_A": [[2.7463, -1.5856, 0.0], [2.7463, 1.5856, 0.0], [0.0, 0.0, 43.0]], "fractional_positions": {"S": "0.0000 0.0000 0.1744; 0.0000 0.0000 0.2469; 0.3333 0.3333 0.3189; 0.3333 0.3333 0.3914; 0.6667 0.6667 0.4637; 0.6667 0.6667 0.5363; 0.3333 0.3333 0.6086; 0.3333 0.3333 0.6811; 0.0000 0.0000 0.7531; 0.0000 0.0000 0.8256", "Mo": "0.3333 0.3333 0.2107; 0.6667 0.6667 0.3552; 0.3333 0.3333 0.5000; 0.6667 0.6667 0.6448; 0.3333 0.3333 0.7893"}}, "run_times": ["r²SCAN+rVV10 relaxation in VASP, 3 runs (3 atoms): 91 to 119 s each on 8 vCPUs (AMD EPYC).", "r²SCAN+rVV10 relaxation in VASP (15 atoms): 686 s on 16 vCPUs (Intel Xeon).", "r²SCAN+rVV10 single point and bands in VASP (15 atoms): 468 s on 32 vCPUs (AMD EPYC).", "rev-vdW-DF2 relaxation in VASP, 3 runs (3 to 15 atoms): 71 to 779 s each on 8 vCPUs (AMD EPYC).", "rev-vdW-DF2 single point and bands in VASP (15 atoms): 247 s on 16 vCPUs (AMD EPYC).", "rev-vdW-DF2 single point and bands with spin–orbit coupling in VASP (15 atoms): 924 s on 32 vCPUs (Intel Xeon).", "optB86b-vdW relaxation in VASP, 3 runs (3 to 15 atoms): 59 to 689 s each on 8 vCPUs (AMD EPYC).", "optB86b-vdW single point and bands in VASP (15 atoms): 233 s on 16 vCPUs (AMD EPYC).", "LDA relaxation in VASP, 3 runs (3 to 15 atoms): 29 to 828 s each on 8 vCPUs (AMD EPYC).", "LDA single point and bands in VASP (15 atoms): 319 s on 16 vCPUs (AMD EPYC).", "r²SCAN+rVV10 single points with spin in VASP (15 atoms): 895 s on 16 vCPUs (Intel Xeon).", "r²SCAN+rVV10 single points of the layers, together and alone, in VASP (15 atoms): 542 s on 16 vCPUs (AMD EPYC).", "HSE06-D3(BJ) single point in VASP (15 atoms): 1,020 s on 32 vCPUs (AMD EPYC)."]}